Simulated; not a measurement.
{"formula": "CaIrGeSi2", "space_group": "I4mm", "property": "optical response and colour of a metal", "method": {"name": "r²SCAN", "program": "dft", "known_error": "In our tests on 21 metals, its reflectance near 633 nm missed the measured one by 4 percentage points in the median, but by 19 to 28 in copper, TiN and AuAl₂, and in an earlier test by 38 in VN."}, "notes": ["The spectrum is that of independent particles, without local fields or spin–orbit coupling. The free electrons' damping isn't calculated, but taken as 0.1 eV. The transitions between bands are smeared by 0.1 eV, and their lifetimes, which would smooth peaks and dips, are left out.", "A reflectance is a flat surface's at normal incidence, and the colour is that of its mirror reflection in daylight. They and ε are means over polarisations. The film is free-standing and has that mean ε, and the sunlight is AM1.5G. The sphere is far smaller than the wavelength, and a value for a range is a mean over photon energy.", "The lowest plasmon is taken as the first energy at which ε₁ rises through zero with an ε₂ under 2, or under 5 if that zero is sharp. The strongest peak of energy loss can lie far higher. Over 8 eV ε₁ often grazes zero, so the plasmon can be many eV wide, and another zero could have counted. Its energy hasn't been tested against measurement."], "structure": {"cell": {"a": 4.221, "c": 10.082}, "sites": [["Ca", "2a", 0, 0, 0], ["Ir", "2a", 0, 0, 0.3452], ["Ge", "2a", 0, 0, 0.5864], ["Si", "4b", 0, 0.5, 0.2415]], "relaxed_in": "r²SCAN", "starting_structure": "a calculated one from the Open Quantum Materials Database"}, "values": {"unscreened_plasma_energy_of_free_electrons_eV": 4.24, "least_unscreened_plasma_energy_over_polarisations_eV": 4.04, "polarisation_of_plasmon_and_onset": "along c", "lowest_plasmon_eV": 17.46, "interband_onset_eV": null, "reflectance_percent": {"450 nm": 51, "550 nm": 54, "633 nm": 57, "650 nm": 58}, "permittivity_at_633_nm": {"ε1": -7.1, "ε2": 17}, "interband_ε2": {"0.5 eV": 63, "0.75 eV": 56, "1 eV": 37, "1.25 eV": 28, "1.5 eV": 32, "2 eV": 16, "3 eV": 12, "5 eV": 8.5}, "plasmonic_quality_−ε1/ε2_at_633_nm": 0.42, "colour_CIELAB": {"L*": 78, "a*": 2, "b*": 3, "C*": 4}, "sunlight_absorbed_by_an_opaque_piece_percent": 40, "daylight_through_a_10_nm_film_percent": 30, "width_of_hyperbolic_range_eV": 0.0, "absorption_of_a_small_sphere_in_water_um2_per_um3": {"400 to 700 nm": 17, "700 to 1350 nm": 5.2}, "mean_interband_ε2_from_800_to_2500_nm": 43}, "ground_state": {"method": "r²SCAN", "program": "dft", "energy_above_hull_meV_per_atom": 68, "magnetic_order": "none"}, "notes_on_the_results": {"notes": ["The free electrons' plasma energy is 4.24 eV (4.0 across c and 4.6 along c). The plasmon is given for light polarised along c, where the crystal conducts best. That polarisation's ε₁ first rises through zero at 1.83 eV, but with an ε₂ of 10 that is too damped to count as a plasmon. The lowest zero that is sharp, or has little loss, is the plasmon at 17.46 eV.", "Up to 8 eV, the mean ε₂ of the transitions between bands has a local peak of 69 at 0.6 eV. For light polarised along c, the ε₂ of the transitions between bands is already over 1 at 0.3 eV, the lowest energy that is looked at, so no onset is given. A clear window, in which it stays under 1 just above the plasmon, is looked for only where the plasmon lies under 5 eV.", "At 633 nm, by axis, ε is −12 + 21i across c and 2.6 + 9.3i along c. Depending on the polarisation, it reflects 67% across c and 37% along c, a contrast of 31 points by the unrounded values.", "The absorption of a small sphere of it in water has no strong, clear peak between 0.5 and 5 eV, but rises to 59 μm² per μm³ by 5 eV. The sphere's plasmon needs ε₁ near −3.5 and a small ε₂.", "From 1.83 eV to 3.75 eV, ε₁ is negative for one polarisation and positive for another, and that is the widest of several such stretches. But to count as hyperbolic it has to be larger in size than ε₂ in both, and no such range is 0.05 eV wide. Within that stretch it comes nearest at 2.14 eV, where ε is −9.1 + 17i across c and 5.7 + 10i along c."]}, "run_times": {"this_property": ["r²SCAN single point with independent-particle optics (5 atoms, 600 k-points, 62 bands, k·p interpolation between the k-points): 30 s on 4 vCPUs (AMD EPYC)."]}}